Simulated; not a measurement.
{"formula": "CeMg2Si2", "space_group": "P4/mmm", "property": "magnetic ground state among collinear orders", "method": {"name": "r²SCAN", "program": "dft", "known_error": "On compounds of Ce, Yb and the actinides in our tests, it told rightly whether a magnet has a net moment or is an antiferromagnet in 29 of 41, and gave moments to 30 of 43 that have no magnetic order."}, "notes": ["The moments are spins alone, and a site's is that within a sphere whose radius is about 0.4 of its atom's shortest bond.", "r²SCAN leaves the 4f electron of trivalent Ce at the Fermi level, which can make an insulator a metal. A partly filled 4f shell has several states in r²SCAN, and a calculation can end in one that is up to 0.1 eV per atom above the lowest.", "r²SCAN can give a metal moments that are too large, or that the real one lacks, and can choose the wrong order.", "The moment on Ce is the spin alone, without the orbital moment, which opposes the spin and is usually larger."], "caution": "Some of these results are doubtful; see the notes after them.", "structure": {"cell": {"a": 4.237, "c": 5.83}, "sites": [["Ce", "1a", 0, 0, 0], ["Mg", "2e", 0, 0.5, 0.5], ["Si", "2h", 0.5, 0.5, 0.197]], "relaxed_in": "r²SCAN", "starting_structure": "a calculated one from the Materials Project"}, "values": {"magnetic_order": "antiferromagnetic", "kind_of_order_is_decided_in_this_method": true, "net_moment_μB_per_formula_unit": 0.0, "site_moments_μB": {"Ce": [0.99, -0.99]}, "list_of_orders": [{"order": "the ground state's order (spins opposed in half of the Ce–Ce pairs at 4.24 Å and all at 5.82 Å)", "energy_meV_per_magnetic_atom": -39}, {"order": "spins opposed in half of the Ce–Ce pairs at 4.24 Å and none at 5.82 Å", "energy_meV_per_magnetic_atom": -39}, {"order": "spins opposed in all of the Ce–Ce pairs at 4.24 Å and all at 5.82 Å", "energy_meV_per_magnetic_atom": -15.9}, {"order": "spins opposed in none of the Ce–Ce pairs at 4.24 Å and all at 5.82 Å", "energy_meV_per_magnetic_atom": -11.2}, {"order": "parallel spins", "energy_meV_per_magnetic_atom": 0}]}, "ground_state": {"method": "r²SCAN", "program": "dft", "energy_above_hull_meV_per_atom": 0}, "notes_on_the_results": {"notes": ["By their coarse meshes of k-points, the list's energies can be several meV off.", "Spins are opposed in half of the Ce–Ce pairs at 4.24 Å and in all at 5.83 Å. The spins form alternating (101) layers, 3.4 Å apart.", "This is the lowest state found from seven collinear starts. The list's distances and energies, per Ce, are from rougher runs with fewer k-points, on the structure relaxed from parallel spins. With the two compared states relaxed and with the full k-points, this state lies 39 meV per Ce below parallel spins. The list leaves out further states, from +3.5 up."]}}